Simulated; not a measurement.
{"formula": "RbSrYCl6", "space_group": "P-31c", "property": "refractive index and optical absorption", "method": {"name": "r²SCAN+rVV10 by independent particles, moved to HSE06's gap, without excitons, local fields, phonons or spin–orbit coupling", "program": "dft", "known_error": "In our tests on 54 crystals with direct gaps over 1.2 eV, it missed the refractive index measured below the gap by 3% on average, while Abbe numbers were about a quarter too high, and absorption near the edge was often only half the measured."}, "notes": ["The onsets rest on HSE06's gap, which is too narrow in such halides, and leave out excitons, which lower a real edge and so take back part of that error. In our tests on five, that gap lay from 1.5 eV under the measured edge of absorption to 0.3 above it.", "The remaining notes are on the crystal's structure and ground state.", "The gap of a halide in r²SCAN+rVV10 is typically 25 to 35% too narrow, by our tests."], "structure": {"cell": {"a": 7.32, "c": 13.058}, "sites": [["Rb", "2b", 0, 0, 0], ["Sr", "2c", "1/3", "2/3", 0.25], ["Y", "2d", "2/3", "1/3", 0.25], ["Cl", "12i", 0.0248, 0.385, 0.634]], "relaxed_in": "r²SCAN+rVV10", "starting_structure": "a calculated one from the Alexandria database"}, "values": {"refractive_index_at_long_wavelengths": 1.61, "electronic_permittivity": 2.59, "refractive_index_at_589_nm": 1.63, "refractive_index_at_589_nm_by_polarisation": {"across c": 1.64, "along c": 1.62}, "birefringence_at_long_wavelengths": 0.016, "birefringence_at_589_nm": 0.017, "abbe_number": 45, "onset_of_direct_absorption_at_1_per_μm_eV": 6.88, "onset_above_band_gap_eV": 0.04, "onset_of_direct_absorption_at_10_per_μm_eV": 6.95, "direct_absorption_at_589_nm_per_μm": 0, "efficiency_of_an_ideal_solar_cell_0.5_μm_thick_by_direct_absorption_percent": 0.0}, "ground_state": {"method": "r²SCAN+rVV10", "program": "dft", "energy_above_hull_meV_per_atom": 53, "magnetic_order": "none"}, "notes_on_the_results": {"notes": ["Every transition is moved up by 0.93 eV, which makes the least direct gap 6.87 eV, as in HSE06. The band gap in HSE06 is 6.84 eV, and without phonons nothing is absorbed between the two.", "The transition across r²SCAN+rVV10's least direct gap, at M, is weak: its Kane energy 2|p|²/m is 0.05 eV, as a mean over polarisations (0.01 across c and 0.13 along c). That is summed over the 2 transitions within about 0.03 eV of the lowest. The first transition at that point whose mean Kane energy is 1 eV or more lies 0.27 eV higher. But absorption is strong just above that gap, so the transition across the least direct gap doesn't describe the edge.", "The polarisations' onsets lie close together: their spread, from where one reaches 1 per μm to where all do, is 0.02 eV.", "Up to 14 eV, the mean ε₂, smoothed by 0.1 eV, has peaks of 4.4 at 7.4 eV, 3.9 at 9.5 eV and 3.7 at 10.1 eV."]}, "run_times": {"this_property": ["HSE06 single point with band energies (18 atoms, 12 k-points, bands at 5 k-points): 30 s on 16 vCPUs (AMD EPYC).", "r²SCAN+rVV10 single point with independent-particle optics (18 atoms, 48 k-points, 205 bands, k·p interpolation between the k-points): 2.0 min on 4 vCPUs (AMD EPYC).", "r²SCAN+rVV10 single point with independent-particle optics (18 atoms, 48 k-points, 1 k-point for the optics, 84 empty bands): 53 s on 4 vCPUs (AMD EPYC).", "Together these used 20 vCPU-minutes."]}}